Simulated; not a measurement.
{"material": "amorphous Zn₅₆In₄₄ oxide", "nominal_atomic_percent": {"In": 19.82, "O": 54.95, "Zn": 25.23}, "how_its_cells_were_made": "The learned potential PET-MAD-S 1.6 cooled 6 melts of about 101 atoms (starting temperature 2900 to 3400 K) at 63 to 75 K/ps, with its pressure corrected to DFT's, to 45% of their starting temperature, and then to 300 K in a few ps. VASP, in r²SCAN+rVV10 without spin, then relaxed each glass's atoms and volume at 0 K. Springs kept the hot anions from pairing. So fast a quench leaves more disorder than a real glass has, and the composition may really crystallise or unmix.", "cell": "Number 6 of 6. One cell's values scatter about the glass's.", "atoms_in_the_cell": {"In": 20, "O": 55, "Zn": 25}, "structure": {"method": "A learned potential's quench, last relaxed in r²SCAN+rVV10 by our DFT code.", "cubic_cell_side_angstrom": 10.887, "positions_angstrom": {"In": [[7.47, 4.69, 4.24], [7.93, 2.37, 7.64], [9.29, 7.61, 4.77], [6.3, 8.11, 6.16], [0.3, 9.32, 9.71], [1.97, 1.07, 5.1], [5.39, 9.83, 2.94], [3.5, 8.62, 0.61], [0.67, 2.78, 2.97], [1.29, 9.5, 2.88], [9.05, 9.54, 1.66], [7.49, 1.92, 2.23], [3.06, 3.97, 10.72], [10.75, 3.8, 10.21], [2.06, 5.74, 2.46], [3.52, 1.26, 2.47], [7.53, 4.13, 10.18], [5.25, 1.47, 10.65], [2.55, 1.32, 9.14], [10.74, 4.6, 5.54]], "O": [[1.25, 5.16, 0.48], [0.63, 0.54, 9.61], [2.93, 7.97, 6.88], [4.13, 0.0, 9.34], [1.61, 3.19, 9.31], [6.27, 5.8, 2.89], [9.06, 9.78, 9.61], [7.56, 6.47, 5.47], [8.72, 3.88, 5.84], [10.85, 7.21, 9.56], [9.24, 1.01, 6.81], [9.04, 2.69, 9.51], [5.99, 1.87, 6.83], [5.22, 8.03, 1.72], [0.28, 4.77, 7.57], [8.97, 6.36, 3.17], [2.08, 7.72, 2.0], [8.79, 0.66, 1.13], [3.61, 4.3, 6.55], [2.26, 8.57, 9.85], [9.23, 5.1, 0.11], [10.06, 9.3, 3.65], [5.8, 3.37, 4.18], [5.46, 6.5, 7.24], [10.87, 6.84, 5.85], [8.19, 9.07, 6.02], [4.88, 8.13, 9.86], [10.87, 9.4, 7.53], [8.13, 7.89, 0.71], [1.89, 1.02, 7.12], [5.13, 9.64, 7.02], [6.84, 1.07, 9.3], [8.52, 7.02, 8.26], [4.37, 0.39, 4.38], [6.46, 3.1, 0.75], [3.34, 5.89, 4.27], [6.17, 5.72, 10.56], [7.71, 1.11, 4.22], [0.41, 4.83, 3.41], [3.74, 4.77, 1.62], [2.75, 2.72, 3.83], [1.29, 0.75, 2.98], [0.1, 2.63, 1.04], [8.71, 3.48, 2.94], [5.03, 8.4, 4.51], [1.89, 9.76, 4.94], [4.33, 2.87, 9.28], [5.68, 0.76, 1.81], [7.43, 9.23, 3.09], [3.1, 5.58, 9.24], [6.89, 4.13, 8.17], [3.35, 10.08, 2.06], [0.2, 2.49, 5.0], [0.16, 9.75, 1.0], [3.24, 1.92, 0.54]], "Zn": [[8.45, 10.29, 4.54], [7.39, 5.75, 7.29], [7.39, 7.29, 2.48], [1.7, 6.63, 10.1], [9.04, 6.94, 10.2], [4.69, 6.88, 3.31], [9.19, 2.06, 5.09], [2.17, 4.4, 7.84], [3.67, 6.3, 6.28], [5.61, 4.8, 1.4], [3.74, 9.49, 5.56], [5.81, 1.59, 4.94], [4.9, 6.28, 9.1], [5.6, 0.31, 7.97], [5.04, 3.46, 7.58], [10.41, 6.55, 7.78], [8.58, 0.69, 10.05], [8.9, 9.1, 7.83], [3.77, 8.96, 8.45], [1.17, 8.51, 6.32], [6.36, 7.71, 0.05], [0.1, 0.8, 0.67], [9.66, 4.98, 2.04], [0.04, 0.54, 7.59], [4.01, 4.04, 4.53]]}}, "density": {"method": "The volume that VASP's r²SCAN+rVV10 gave after the learned potential's quench.", "known_error": "It was 4% from the measured density (root mean square) in 45 oxide glasses and dense films.", "g_per_cm3": 6.19}, "thermal_conductivity": {"method": "Calculated by the harmonic theory of Allen and Feldman, in r²SCAN+rVV10 without spin, by our plane-wave PAW DFT code. That relaxed the cell's atoms again at its volume, to 0.003 eV/Å, and found its force constants by perturbation theory, at 500 eV and Γ. They were interpolated to 4×4×4 wavevectors, with the long-ranged forces of the Born charges. A mode's diffusivity sums its couplings to the others by the heat flux, and we gave that sum's delta function a Gaussian's standard deviation of 0.97 meV, which is four spacings of the lower half of the modes. The modes have Bose–Einstein statistics, and the structure is frozen at every temperature. Anharmonicity, the long free paths of sound waves, any electrons' heat and a film's interfaces are left out.", "known_error": "It usually reads low, and it failed its check on films. For about 55 bulk oxide glasses at room temperature, it gave a median 0.8 of the measured value, and 0.65 to 1.1 for eight in ten. About a quarter of those were measured as diffusivities, which we multiplied by our own heat capacities. For 19 oxide and nitride films the median was 0.8 too, but that range was 0.5 to 1.6, and it predicted the changes between one laboratory's films no better than assuming none. In–Zn and In–Ga–Zn oxides read 0.45 to 0.75, and no oxide of Hf or Zr could be checked. Other temperatures are nearly unchecked, and the cold values can be much lower still, as Si₃N₄'s was at 100 K.", "cautions": ["Some of these results are doubtful; see the notes after them."], "at_300_k_w_per_m_k": 0.77, "along_x_y_and_z_at_300_k_w_per_m_k": [0.757, 0.78, 0.773], "by_temperature_w_per_m_k": {"100 K": 0.45, "150 K": 0.583, "200 K": 0.671, "250 K": 0.73, "300 K": 0.77, "400 K": 0.817, "500 K": 0.842, "600 K": 0.857}, "notes_on_the_results": {"cautions": ["In this cell, the Bragg reflections are near or over our limit for a glass, so there may be some crystalline order."]}}, "dielectric_response": {"method": "Perturbation theory in r²SCAN+rVV10 by our DFT code, on a shifted 2×2×2 mesh, with the ions' part from the harmonic modes at Γ. One soft mode can dominate that part in a cell.", "known_error": "These weren't themselves checked against measurements. In 356 oxide cells both constants were a median 2% above those of a method in VASP, whose static constant erred by about 25% against measured oxides. That one was 1.6 to 1.8 times too high for five of nine films with much La or Zr, and only 0.4 to 0.6 of the four highest measured constants, those of Nb₂O₅, SrTa₂O₆, LaLuO₃ and a bismuth borate.", "electronic_dielectric_constant": 4.45, "static_dielectric_constant": 13.3, "mean_born_charges_e": {"In": 3.18, "O": -2.11, "Zn": 2.1}}, "run_times": ["r²SCAN+rVV10 relaxation, perturbation theory with a field and Allen–Feldman sums in our DFT code (100 atoms): 769 s on 16 vCPUs (AMD EPYC)."]}